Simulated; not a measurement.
{"formula": "Pd9In2Sb", "space_group": "P4/mmm", "property": "electric field gradients and quadrupole couplings", "method": {"name": "r²SCAN", "program": "our DFT code", "known_error": "In our tests on 74 crystals, 83 quadrupole couplings of various elements lay typically 10% from the measured ones, and within 25% four times in five, though small ones can be far off."}, "notes": ["The gradients are for atoms at rest. Vzz is the tensor's principal value of largest size. A coupling is the size of eQVzz/h, for the isotope's tabulated quadrupole moment Q (Stone, IAEA, INDC(NDS)-0833, 2021). A site's number counts its element's sites in the structure's order.", "Spin–orbit coupling is left out, which can move the gradients at and beside In and Sb. In our tests it moved some heavy elements' by next to nothing, and Bi's in Bi₂Se₃ by over half."], "caution": "Some of these results are doubtful; see the notes after them.", "structure": {"cell": {"a": 3.994, "c": 12.069}, "sites": [["Pd", "1a", 0, 0, 0], ["Pd", "2e", 0, 0.5, 0.5], ["Pd", "2g", 0, 0, 0.3312], ["Pd", "4i", 0, 0.5, 0.1653], ["In", "2h", 0.5, 0.5, 0.3357], ["Sb", "1c", 0.5, 0.5, 0]], "relaxed_in": "r²SCAN", "starting_structure": "a calculated one from the Alexandria database"}, "values": {"sites": {"Pd1": {"Vzz_1e21_V_per_m2": -9.08, "asymmetry": 0.0, "isotope": "105Pd", "quadrupole_coupling_size_MHz": 145, "highest_NQR_line_MHz": 43.5}, "Pd2": {"Vzz_1e21_V_per_m2": -4.09, "asymmetry": 0.4, "isotope": "105Pd", "quadrupole_coupling_size_MHz": 65.3, "highest_NQR_line_MHz": 19.0}, "Pd3": {"Vzz_1e21_V_per_m2": -5.78, "asymmetry": 0.0, "isotope": "105Pd", "quadrupole_coupling_size_MHz": 92.2, "highest_NQR_line_MHz": 27.7}, "Pd4": {"Vzz_1e21_V_per_m2": -7.66, "asymmetry": 0.05, "isotope": "105Pd", "quadrupole_coupling_size_MHz": 122, "highest_NQR_line_MHz": 36.6}, "In": {"Vzz_1e21_V_per_m2": 0.51, "asymmetry": 0.0, "isotope": "115In", "quadrupole_coupling_size_MHz": 9.52, "highest_NQR_line_MHz": 1.59}, "Sb": {"Vzz_1e21_V_per_m2": 0.64, "asymmetry": 0.0, "Vzz_axis": "along c", "isotope": "121Sb", "quadrupole_coupling_size_MHz": 8.4, "highest_NQR_line_MHz": 2.52}}}, "ground_state": {"method": "r²SCAN", "program": "our DFT code", "energy_above_hull_meV_per_atom": 15, "magnetic_order": "none"}, "notes_on_the_results": {"notes": ["By Löwdin's projections, Sb's p orbital along the axis of Vzz holds 1.00 electrons, and the two across it 1.02 each on average. These counts move charge from anions to cations, so they compare only between sites with like neighbours, and to about 0.03 electron. In our tests an imbalance of under 0.2 electron followed the gradient poorly.", "The gradient at Pd1, Pd2, Pd3 and Pd4 is what is left of large parts that cancel. In our repeats of gradients over 0.3 × 10²¹ V/m² that passed our other checks, our DFT code's and VASP's sizes differed by over a quarter at 3 of 36 sites of Pd and 12 of 55 of Pt.", "At Pd1, Pd2, Pd3, Pd4 and In, a coarser mesh of k-points may change the gradient by up to a quarter, or by 0.04 × 10²¹ V/m² where it is small."]}, "run_times": {"this_property": ["Our DFT code, r²SCAN single point with electric field gradients (12 atoms, 968 k-points): 13 s on 16 vCPUs (AMD EPYC).", "Our DFT code, r²SCAN single point with electric field gradients (12 atoms, 486 k-points): 31 s on 4 vCPUs (AMD EPYC).", "Our DFT code, r²SCAN single point (12 atoms, 486 k-points): 40 s on 4 vCPUs (AMD EPYC).", "Together these used 8.2 vCPU-minutes."]}}